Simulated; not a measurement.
{"formula": "HIO3", "space_group": "P2_12_12_1", "property": "Seebeck coefficient against doping and temperature", "of": {"carriers": "electrons"}, "method": {"name": "Boltzmann equation at a constant relaxation time, on HSE06's bands with spin–orbit coupling, as our own script fitted them to its levels and r²SCAN's", "program": "The DFT code and BoltzTraP2 26.3.1", "known_error": "In our only tests with gaps over 1 eV in r²SCAN, on three oxides and TiCoSb, whose gaps reach 2.2 eV, it fell short of all 14 measured coefficients, typically by a third."}, "notes": ["BoltzTraP2 interpolated the bands from 116 k-points that symmetry leaves distinct, and misses further points near the edges by about 1 meV.", "Each mass is that of one parabolic band with as many electrons and the same conductivity or Seebeck coefficient.", "The values without an axis are for grains of all orientations side by side.", "While one sign of carrier conducts, the coefficient depends on how the relaxation time changes with energy, and not on its length. The second set of values has scattering in proportion to the density of states, which in doped crystals missed measurements by more, nearly always falling short, and sometimes had the wrong sign.", "The highest power factor is sought among the dopings of 10¹⁷ to 10²¹ per cm³ that give the coefficient the carriers' own sign, and leave the Fermi level within 0.5 eV of the gap.", "Doping only moves the Fermi level in the static crystal's bands, which is crude at 10²¹ per cm³. Phonon drag and polarons are left out, and whether the crystal can be so doped or so heated isn't calculated.", "The remaining notes are on the crystal's structure and ground state.", "The gap in r²SCAN+rVV10 is typically 20 to 30% too narrow, by our tests.", "With spin–orbit coupling a gap in r²SCAN+rVV10 is usually too narrow, so it needn't be nearer the real one than the gap without."], "values": {"net_doping_per_cm3": [1e+18, 1e+19, 1e+20, 1e+21], "seebeck_coefficient_microvolt_per_K": {"300 K": [-540, -344, -160, -44], "600 K": [-629, -431, -238, -86], "900 K": [-684, -486, -291, -123]}, "seebeck_coefficient_with_scattering_by_density_of_states_microvolt_per_K": {"300 K": [-497, -302, -126, -14], "600 K": [-579, -381, -189, -30], "900 K": [-623, -425, -229, -54]}, "seebeck_coefficient_by_axis_microvolt_per_K": {"a": {"300 K": [-529, -332, -146, -32], "600 K": [-609, -411, -217, -60], "900 K": [-655, -457, -261, -85]}, "b": {"300 K": [-542, -347, -168, -47], "600 K": [-639, -441, -248, -99], "900 K": [-701, -503, -308, -146]}, "c": {"300 K": [-546, -348, -160, -44], "600 K": [-630, -432, -238, -83], "900 K": [-680, -482, -286, -111]}}, "conductivity_over_relaxation_time_1e18_per_ohm_m_s": {"300 K": [0.017, 0.17, 1.8, 18], "600 K": [0.018, 0.18, 1.8, 17], "900 K": [0.017, 0.17, 1.7, 15]}, "conductivity_over_relaxation_time_by_axis_1e18_per_ohm_m_s": {"a": {"300 K": [0.013, 0.13, 1.2, 9.1], "600 K": [0.012, 0.12, 1.1, 8.3], "900 K": [0.01, 0.1, 0.97, 7.1]}, "b": {"300 K": [0.019, 0.19, 2.0, 22], "600 K": [0.021, 0.21, 2.1, 22], "900 K": [0.021, 0.21, 2.1, 21]}, "c": {"300 K": [0.02, 0.2, 2.1, 21], "600 K": [0.021, 0.21, 2.2, 20], "900 K": [0.021, 0.21, 2.0, 18]}}, "fermi_level_above_the_conduction_band_bottom_eV": {"300 K": [-0.1, -0.04, 0.04, 0.25], "600 K": [-0.25, -0.13, 0.01, 0.23], "900 K": [-0.42, -0.24, -0.05, 0.21]}, "conductivity_mass_in_electron_masses": {"300 K": [1.6, 1.6, 1.6, 1.6], "600 K": [1.6, 1.6, 1.6, 1.7], "900 K": [1.6, 1.6, 1.6, 1.8]}, "seebeck_mass_in_electron_masses": {"300 K": [1.4, 1.4, 1.4, 1.5], "600 K": [1.4, 1.4, 1.4, 1.5], "900 K": [1.5, 1.5, 1.5, 1.5]}, "highest_power_factor_over_relaxation_time_1e10_W_per_m_K2_s": {"300 K": 4.7, "600 K": 13, "900 K": 23}, "doping_at_that_power_factor_per_cm3": {"300 K": 2e+20, "600 K": 4e+20, "900 K": 8e+20}, "seebeck_coefficient_at_that_power_factor_microvolt_per_K": {"300 K": -130, "600 K": -128, "900 K": -136}, "gap_of_these_bands_eV": 4.27}, "structure": {"cell": {"a": 5.449, "b": 5.782, "c": 7.587}, "sites": [["H", "4a", 0.2411, 0.1755, 0.3678], ["I", "4a", 0.2102, 0.5916, 0.338], ["O", "4a", 0.0724, 0.9748, 0.2566], ["O", "4a", 0.1, 0.6657, 0.5538], ["O", "4a", 0.16, 0.6968, 0.9203]], "relaxed_in": "r²SCAN+rVV10", "starting_structure": "a measured one, of the deuterated compound, from the Crystallography Open Database"}, "ground_state": {"method": "r²SCAN+rVV10", "program": "dft", "energy_above_hull_meV_per_atom": 0, "magnetic_order": "none"}, "notes_on_the_results": {"notes": ["The bands are r²SCAN's, corrected by a fit to HSE06's own levels at 38 k-points. Near the edges the fit misses a point that is left out of it by about 4 meV, on average.", "The bands have a gap of 4.27 eV, against a gap of 3.42 eV in r²SCAN with spin–orbit coupling.", "Within 0.3 eV of their bottom, the conduction bands have minima at a point near k = (0, 0.07, 0) (2 valleys, in one spin–orbit branch). Here k is in the reciprocal axes of the conventional cell. Valleys with a barrier of under 15 meV between them count as one. Where the coupling parts the spins, a valley that is named for a point may lie beside it.", "The remaining notes are on the crystal's structure and ground state.", "Its volume ends 5% smaller than in the measured structure from which it began. The calculation leaves out thermal and zero-point expansion."]}, "run_times": {"this_property": ["r²SCAN single point, 2 runs (20 atoms): 15 s (36 k-points) and 27 s (160 k-points) on 4 vCPUs (AMD EPYC).", "r²SCAN single point with band energies (20 atoms, 36 k-points, bands at 73 k-points): 13 s on 16 vCPUs (AMD EPYC).", "r²SCAN single point with band energies, 2 runs (20 atoms, 36 k-points): 13 s (bands at 7 k-points) and 18 s (bands at 18 k-points) on 4 vCPUs (AMD EPYC).", "r²SCAN+SOC single point with band energies, 4 runs (20 atoms, 36 k-points): from 7 s (bands at 9 k-points) to 82 s (bands at 103 k-points) on 16 vCPUs, summing to 2.3 min.", "Gaussian-process model of a hybrid's correction to the bands, 3 runs: 1 to 2 s each on 4 vCPUs (AMD EPYC), summing to 5 s.", "HSE06+SOC single point with band energies, 3 runs (20 atoms, 3×3×3 k-mesh, light settings): from 1.7 min (bands at 12 k-points) to 4.5 min (bands at 9 k-points) on 16 vCPUs, summing to 8.4 min.", "BoltzTraP2, band interpolation and Boltzmann transport (20 atoms, 26 bands, 116 irreducible k-points): 11 s on 4 vCPUs (AMD EPYC).", "BoltzTraP2, band interpolation and search for valleys (20 atoms, 26 bands, 116 irreducible k-points): 2 s on 4 vCPUs (AMD EPYC).", "Together these used 3.0 vCPU-hours."]}}